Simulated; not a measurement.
{"formula": "C12H8N2O4Pd", "space_group": "P2_1/c", "property": "orbital make-up of the electronic states", "method": {"name": "r²SCAN+rVV10, with Löwdin's projections of the states", "program": "our DFT code", "known_error": "In our tests on 61 crystals, our DFT code and VASP agreed within 0.05 eV on a centre and 1 point on a share nine times in ten, but another choice of orbitals often changes a share by 10 to 60% of itself, and typically moves a centre by 0.1 eV, or by 0.3 for an early metal's d and 0.7 for a metal's p."}, "notes": ["Our DFT code projects the states on free atoms' orbitals, made orthogonal by Löwdin's method, and our own script averages over energy, so counts and shares are approximate.", "A shell's centre is the mean energy of the middle 80% of its filled states, over all its element's atoms, and its marks are the means around their 10% and 90% points. Its count includes its share of the bonds, so a formally empty shell has one too.", "Energies are from the valence-band top, and states are counted down to −12 eV. A shell may have gaps between its marks, so its centre is a mean and needn't be a level. Weight in a distant band can pull a mark far out, and the centre too.", "The shares of the highest filled and the lowest empty state are means over any states that are degenerate with them. Those within 0.3 eV can differ, since a flatter band nearby can outweigh that state.", "The rest of the states lies in shells that aren't named, such as most elements' outer s, or in no orbital, as between the atoms. Most metals' empty p shells aren't projected on, so their neighbours' counts and shares take in part of that weight.", "The remaining notes are on the crystal's structure and ground state.", "In a crystal of molecules, the gap in r²SCAN+rVV10 was typically 35 to 45% narrower than by G₀W₀ in our tests."], "caution": "Some of these results are doubtful; see the notes after them.", "values": {"filled_shells": {"N 2p": {"electrons_per_atom": 3.4, "centre_eV": -5.66, "lower_mark_eV": -9.9, "upper_mark_eV": -2.5}, "H 1s": {"electrons_per_atom": 0.7, "centre_eV": -6.3, "lower_mark_eV": -10.4, "upper_mark_eV": -3.7}, "Pd 4d": {"electrons_per_atom": 8.6, "centre_eV": -1.88, "lower_mark_eV": -5.6, "upper_mark_eV": -0.4}, "C 2p": {"electrons_per_atom": 2.6, "centre_eV": -5.52, "lower_mark_eV": -10.1, "upper_mark_eV": -1.9}, "O 2p": {"electrons_per_atom": 4.7, "centre_eV": -3.65, "lower_mark_eV": -7.6, "upper_mark_eV": -1.0}}, "shares_within_0.3_eV_of_the_valence_band_top_percent": {"Pd 4d": 72, "O 2p": 10, "N 2p": 5, "C 2p": 2, "the rest": 11}, "shares_within_0.3_eV_of_the_conduction_band_bottom_percent": {"C 2p": 62, "N 2p": 17, "O 2p": 13, "Pd 4d": 1, "the rest": 7}, "shares_of_the_highest_filled_state_percent": {"Pd 4d": 73, "O 2p": 10, "N 2p": 5, "C 2p": 1, "the rest": 10}, "shares_of_the_lowest_empty_state_percent": {"C 2p": 62, "N 2p": 17, "O 2p": 13, "the rest": 8}}, "structure": {"cell": {"a": 3.576, "b": 12.708, "c": 11.463, "beta": 90.31}, "sites": [["N", "4e", 0.1923, 0.0399, 0.1574], ["H", "4e", 0.2742, 0.2302, 0.7972], ["H", "4e", 0.3256, 0.6083, 0.7166], ["H", "4e", 0.4067, 0.0437, 0.5966], ["H", "4e", 0.4259, 0.6514, 0.0541], ["Pd", "2a", 0, 0, 0], ["C", "4e", 0.0093, 0.2088, 0.0818], ["C", "4e", 0.1761, 0.1442, 0.1783], ["C", "4e", 0.3024, 0.1861, 0.2824], ["C", "4e", 0.3309, 0.5254, 0.7379], ["C", "4e", 0.4597, 0.1195, 0.3656], ["C", "4e", 0.4725, 0.0122, 0.3428], ["O", "4e", 0.0262, 0.6957, 0.9081], ["O", "4e", 0.096, 0.6557, 0.5099]], "relaxed_in": "r²SCAN+rVV10", "starting_structure": "a measured one from the Crystallography Open Database"}, "ground_state": {"method": "r²SCAN+rVV10", "program": "our DFT code", "energy_above_hull_meV_per_atom": 230, "magnetic_order": "none"}, "notes_on_the_results": {"notes": ["What a shell has below the lowest energy that is counted, as in the 2s bands of N, O and F, is left out, so its count can be short. That limit may run through a band here, so the marks and centres of H 1s and C 2p may depend on it."]}, "run_times": {"this_property": ["Our DFT code, r²SCAN+rVV10 single point with density of states (54 atoms, 63 k-points, 400-point k-mesh for the density of states): 3.9 min on 16 vCPUs (Intel Xeon)."]}}